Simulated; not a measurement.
{"formula": "Na2LaTcN4", "space_group": "Pmn2_1", "property": "band gap", "method": {"name": "HSE06, without phonons or spin–orbit coupling, but for the values that name the coupling", "program": "dft", "known_error": "In our tests on 150 semiconductors to which it gave 1 to 4 eV, HSE06 missed the measured gap by 0.3 eV on average, and was up to about 1 eV too narrow in ionic ones."}, "notes": ["HSE06's band edges were sought on its k-mesh, at points where the ground state's bands lie at or near their edges, and where its own levels pointed to a narrower gap. So a place that symmetry doesn't fix is usually taken from those bands, and is only rough.", "Coordinates of k are in the reciprocal axes of the conventional cell."], "structure": {"cell": {"a": 7.12, "b": 6.783, "c": 5.556}, "sites": [["Na", "4b", 0.2404, 0.145, 0], ["La", "2a", 0, 0.3795, 0.4908], ["Tc", "2a", 0, 0.6846, 0.0265], ["N", "2a", 0, 0.4213, 0.965], ["N", "2a", 0, 0.6973, 0.3473], ["N", "4b", 0.2131, 0.8008, 0.9201]], "relaxed_in": "r²SCAN", "starting_structure": "a calculated one from the Alexandria database"}, "values": {"band_gap_eV": 3.04, "gap_type": "indirect", "valence_top_at": "near k = (0.38, 0.5, 0.45)", "conduction_bottom_at": "near k = (0.5, 0.18, 0.4)", "least_direct_gap_eV": 3.09, "least_direct_gap_at": "near k = (0.47, 0.27, 0.42)", "band_gap_with_spin_orbit_eV": 3.03}, "ground_state": {"method": "r²SCAN", "program": "dft", "energy_above_hull_meV_per_atom": 8, "band_gap_eV": 2.32, "magnetic_order": "none"}, "notes_on_the_results": {"notes": ["The gap with spin–orbit coupling is HSE06's, less the 0.01 eV that the coupling takes from the gap in r²SCAN on this structure."]}, "run_times": {"this_property": ["HSE06 single point with band energies (16 atoms, 36 k-points, bands at 11 k-points): 38 s on 16 vCPUs (Intel Xeon).", "r²SCAN+SOC single point with band energies (16 atoms, 36 k-points, with a search for the band edges over many further k-points): 98 s on 16 vCPUs (Intel Xeon).", "Together these used 36 vCPU-minutes.", "Of these, the runs added for a study of the band edges with spin–orbit coupling (methods run: r²SCAN+SOC) used 26 vCPU-minutes.", "A calculation may also rest on runs that weren't added for it."]}}